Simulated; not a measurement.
{"formula": "MnAl2Ge", "space_group": "Cmcm", "property": "electric field gradients and quadrupole couplings", "method": {"name": "r²SCAN", "program": "dft", "known_error": "In our tests on 74 crystals, none a known magnet or with a U, 83 quadrupole couplings lay typically 10% from the measured ones, but small ones can be far off, and in four salts with nearly degenerate d orbitals Fe's Mössbauer splittings were mostly 1.6 to 3 times too large."}, "notes": ["The gradients are for atoms at rest. Vzz is the tensor's principal value of largest size. A coupling is the size of eQVzz/h, for the isotope's tabulated quadrupole moment Q (Stone, IAEA, INDC(NDS)-0833, 2021).", "The gradients are those of the magnetic state, whose order, uneven filling of the orbitals or slight distortion can give a site a gradient or an asymmetry that the structure's symmetry forbids. Where it makes a site's atoms differ, the largest is given. An NQR line leaves out the hyperfine field of that order, which would split it.", "The remaining notes are on the crystal's structure and ground state.", "r²SCAN can give a metal moments that are too large, or that the real one lacks, and can choose the wrong order."], "caution": "Some of these results are doubtful; see the notes after them.", "structure": {"cell": {"a": 3.82, "b": 7.846, "c": 7.956}, "sites": [["Mn", "4c", 0, 0.1894, 0.25], ["Al", "8f", 0, 0.1591, 0.5745], ["Ge", "4c", 0, 0.4997, 0.25]], "relaxed_in": "r²SCAN", "starting_structure": "a calculated one from the Alexandria database"}, "values": {"sites": {"Mn": {"Vzz_1e21_V_per_m2": 1.45, "asymmetry": 0.96, "isotope": "55Mn", "quadrupole_coupling_size_MHz": 11.5, "highest_NQR_line_MHz": 3.07}, "Al": {"Vzz_1e21_V_per_m2": 1.72, "asymmetry": 0.75, "Vzz_axis": "at 73° to its shortest bond (to Mn)", "isotope": "27Al", "quadrupole_coupling_size_MHz": 6.11, "highest_NQR_line_MHz": 1.69}, "Ge": {"Vzz_1e21_V_per_m2": 14.9, "asymmetry": 0.14, "isotope": "73Ge", "quadrupole_coupling_size_MHz": 70.5, "highest_NQR_line_MHz": 11.7}}}, "ground_state": {"method": "r²SCAN", "program": "dft", "energy_above_hull_meV_per_atom": 103, "magnetic_order": "antiferromagnetic"}, "notes_on_the_results": {"notes": ["By Löwdin's projections, Al's p orbital along the axis of Vzz holds 0.67 electrons, and the two across it 0.74 each on average. These counts move charge from anions to cations, so they compare only between sites with like neighbours, and to about 0.03 electron. In our tests an imbalance of under 0.2 electron followed the gradient poorly.", "At Mn and Ge, a coarser mesh of k-points may change the gradient by up to a quarter, or by 0.04 × 10²¹ V/m² where it is small.", "Where the asymmetry is near 1, Vzz's sign and axis say little."]}, "run_times": {"this_property": ["r²SCAN single point with electric field gradients, 2 runs (16 atoms, spin-polarised): 26 s (400 k-points) and 33 s (792 k-points) on 16 vCPUs (AMD EPYC).", "r²SCAN single point (16 atoms, 400 k-points, spin-polarised): 33 s on 16 vCPUs (AMD EPYC).", "Together these used 25 vCPU-minutes."]}}